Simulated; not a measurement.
{"material": "amorphous Mo₇₂Ti₁₆Ta₁₂", "nominal_atomic_percent": {"Mo": 72.0, "Ta": 12.0, "Ti": 16.0}, "how_its_cells_were_made": "The learned potential PET-MAD-S 1.6 cooled 6 melts of about 100 atoms (starting temperature 2100 to 2600 K) at 17 to 190 K/ps, with its pressure corrected to DFT's, to 45% of their starting temperature, and then to 300 K in a few ps. VASP, in r²SCAN at one k-point, without spin, then relaxed each glass's atoms and volume at 0 K. So fast a quench leaves more disorder than a real glass has, and the composition may really crystallise or unmix.", "cell": "Number 2 of 5. One cell's values scatter about the glass's.", "atoms_in_the_cell": {"Mo": 72, "Ta": 12, "Ti": 16}, "structure": {"method": "A learned potential's quench, relaxed in r²SCAN by VASP.", "cubic_cell_side_angstrom": 11.823, "positions_angstrom": {"Mo": [[5.48, 10.1, 9.91], [11.45, 9.14, 1.95], [2.39, 3.6, 3.63], [2.19, 11.09, 5.54], [3.08, 8.01, 9.89], [3.99, 5.73, 3.44], [4.91, 2.6, 3.14], [9.81, 3.08, 5.09], [5.27, 7.03, 10.83], [11.76, 4.56, 3.69], [3.09, 6.74, 7.75], [9.68, 1.28, 9.15], [7.45, 3.67, 1.67], [11.75, 11.47, 2.74], [7.38, 8.82, 11.59], [5.15, 8.01, 3.39], [0.57, 6.74, 6.18], [7.64, 6.71, 9.98], [10.64, 10.02, 8.62], [4.8, 3.78, 5.63], [3.85, 9.92, 7.32], [11.18, 6.54, 1.53], [7.9, 7.03, 4.35], [11.07, 1.22, 6.91], [0.67, 5.29, 8.38], [4.91, 11.54, 2.39], [0.97, 11.53, 8.39], [2.72, 0.62, 3.49], [2.66, 9.54, 2.8], [2.62, 5.19, 5.81], [5.81, 2.0, 0.52], [10.03, 6.44, 8.9], [4.2, 2.8, 10.31], [6.32, 4.97, 3.57], [8.17, 8.96, 8.58], [10.06, 3.69, 7.66], [8.9, 10.97, 6.86], [9.02, 5.04, 3.13], [2.56, 10.36, 10.13], [3.08, 8.13, 5.38], [5.48, 5.14, 8.3], [10.09, 5.6, 5.94], [4.69, 10.26, 4.71], [7.87, 6.65, 7.23], [6.39, 4.36, 10.89], [7.97, 4.03, 9.01], [7.08, 11.48, 4.78], [9.4, 9.78, 3.98], [8.13, 1.68, 7.03], [8.88, 7.91, 1.81], [0.86, 2.29, 1.8], [6.83, 11.34, 0.22], [3.26, 2.03, 1.19], [5.61, 2.55, 7.59], [9.91, 2.15, 2.53], [2.01, 11.18, 1.09], [10.59, 7.2, 3.93], [1.72, 5.03, 1.3], [2.99, 3.79, 8.24], [0.44, 8.08, 9.26], [11.36, 10.89, 5.79], [0.52, 3.72, 6.25], [0.77, 2.39, 8.71], [0.54, 9.06, 4.52], [8.68, 10.96, 10.28], [6.95, 9.55, 2.54], [4.37, 0.1, 11.36], [3.25, 5.4, 10.37], [9.53, 0.55, 4.47], [9.03, 5.52, 11.73], [4.58, 9.37, 0.64], [1.33, 3.6, 11.0]], "Ta": [[1.58, 6.87, 3.3], [5.62, 8.03, 8.25], [0.35, 1.64, 4.43], [11.05, 1.37, 11.67], [1.47, 8.39, 0.26], [7.42, 0.88, 2.41], [7.05, 8.97, 5.75], [0.17, 6.02, 10.95], [11.69, 10.61, 11.09], [4.5, 4.5, 0.97], [1.9, 1.03, 10.81], [6.25, 11.13, 7.51]], "Ti": [[3.64, 7.04, 1.07], [5.4, 6.51, 5.83], [7.49, 4.47, 6.14], [6.6, 1.31, 9.64], [8.48, 2.2, 11.59], [10.06, 8.39, 6.39], [2.52, 2.03, 6.23], [6.59, 6.59, 1.4], [10.75, 3.98, 0.97], [10.12, 8.33, 11.17], [10.5, 3.81, 10.13], [7.25, 2.46, 4.54], [9.34, 10.86, 1.27], [1.27, 9.17, 7.23], [3.78, 0.59, 8.5], [4.82, 0.9, 5.51]]}}, "density": {"method": "The volume that VASP's r²SCAN gave after the learned potential's quench.", "known_error": "Against 31 measured amorphous metals it was 3% high on average, and its root-mean-square error in a change was 9%.", "g_per_cm3": 9.89}, "resistivity": {"method": "Calculated by the Kubo–Greenwood formula, in r²SCAN without spin, by our plane-wave PAW DFT code, at 500 eV on a shifted 3×3×3 mesh. The formula's delta function is broadened to a half-width of 0.1 eV at 1/e of its height. The conductivity is averaged over the axes. The structure is VASP's relaxed one, with no thermal motion, so the temperature enters only by the Fermi function. Spin–orbit coupling, localisation beyond the cell, and a real sample's impurities, voids and surfaces are left out.", "known_error": "It narrowly missed our bar on 93 measured amorphous metals with under 40% of Mn, Fe and Co. It was about 10% low on average, and the root-mean-square error of the logarithm was 26% (32% among films), against 53% for one constant. By a split made afterwards, the 71 that are based on transition metals give 21% against 28%, with 83% of clearly different pairs in the right order, where our bar is 85%. All ten that measure over 300 µΩ cm came out at 0.4 to 0.7 of that. Only one of the 93 held nitrogen, and none was a boride or phosphide of an early transition metal.", "at_300_k_microohm_cm": 113.0, "at_other_broadenings_microohm_cm": {"0.05 eV": 116.0, "0.2 eV": 113.0, "0.4 eV": 112.0}, "notes_on_the_results": {"cautions": ["Among the checked alloys that were calculated at 100 to 200 µΩ cm, one constant did as well as this method (22%), so a small difference from another such alloy may not be real."]}}, "density_of_states": {"method": "Our sums over the same levels, in r²SCAN without spin, by our plane-wave PAW DFT code, each broadened by exp(−x²/s²) with s = 0.15 eV, and counting both spins.", "known_error": "It wasn't checked against measurements. A measured Sommerfeld coefficient is larger than the bare one, by the electrons' coupling to vibrations and spins.", "at_the_fermi_level_per_ev_and_atom": 0.89}, "run_times": ["r²SCAN ground state and Kubo–Greenwood sums in our DFT code (100 atoms): 396 s on 16 vCPUs (AMD EPYC)."]}